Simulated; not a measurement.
{"formula": "MnSn2", "space_group": "P4/mbm", "property": "relaxed structure and ground state", "method": {"name": "B3LYP", "program": "dft", "in_general": "The crystal is relaxed with density functional theory in a plane-wave PAW code, using B3LYP, a hybrid functional that was fitted to molecules, with a fifth of exact exchange, with spin. DFT starts from a learned potential's guess (PET-MAD or PET-OMat) where that lies near the starting structure, and from the starting structure too where the guess goes far. A few collinear magnetic orders are tried wherever a moment survives, and the relaxation keeps the starting symmetry unless such an order lowers it. All this is at 0 K, for perfectly ordered crystals, without zero-point energy, spin–orbit coupling, a Hubbard U or long-range dispersion forces. Here r²SCAN relaxes each crystal first and searches its magnetic orders. B3LYP then relaxes it again on a coarser k-mesh, and its energy is corrected to the usual mesh by the change that r²SCAN shows between the two. In HSE06, where we tested it, that leaves an error of about 2 meV per atom in an insulator, and up to 20 in a metal. Where both functionals give a crystal no moments and a gap of over 0.15 eV, and r²SCAN shows that the coarser mesh displaces its structure, that is corrected in the same way.", "caveats": ["In a magnetic alloy or element, B3LYP has several states of the d orbitals, and one of lower symmetry may lie below this one. In our tests in HSE06 one did in four of eight such metals, by 0.04 to 0.21 eV per atom. Opposed spins can themselves lower the symmetry and reach such a state, so the difference between the two orders may be off by as much."]}, "notes": ["In a magnetic alloy or element, B3LYP has several states of the d orbitals, and one of lower symmetry may lie below this one. In our tests in HSE06 one did in four of eight such metals, by 0.04 to 0.21 eV per atom. Opposed spins can themselves lower the symmetry and reach such a state, so the difference between the two orders may be off by as much.", "B3LYP began from r²SCAN's result, and ran on a coarser k-mesh. Its energy is corrected to the usual mesh by the change that r²SCAN shows between the two, which in a metal leaves it uncertain by 5 to 20 meV per atom."], "structure": {"cell": {"a": 7.049, "c": 5.937}, "sites": [["Mn", "4e", 0, 0, 0.2359], ["Sn", "4g", 0.1517, 0.6517, 0], ["Sn", "4h", 0.262, 0.762, 0.5]], "relaxed_in": "B3LYP", "starting_structure": "a measured one from the Crystallography Open Database", "before_relaxation": {"space_group": "I4/mcm", "cell": {"a": 6.644, "c": 5.421}, "sites": [["Mn", "4a", 0, 0, 0.25], ["Sn", "8h", 0.1614, 0.6614, 0]]}}, "values": {"volume_Å3_per_atom": 24.59, "density_g_per_cm3": 6.58, "formation_energy_eV_per_atom": 0.162, "band_gap_eV": 0.0, "magnetic_order": "antiferromagnetic", "net_spin_moment_μB_per_formula_unit": 0.0, "largest_atomic_spin_moment_μB": 4.06}, "measured": ["The calculation began from the structure of COD 2207460 (Dong and DiSalvo, Acta Crystallographica E, 2005, doi:10.1107/S1600536805038092)."], "notes_on_the_results": {"notes": ["Relaxed MnSn₂: space group P4/mbm, 12 atoms in the primitive cell, 24.59 Å³ per atom, 6.58 g/cm³", "The crystal began in space group I4/mcm with 6 atoms in the primitive cell, and lost some of that symmetry.", "Neighbours: Mn has 2 Mn at 2.80 and 3.14 Å and 8 Sn (4 at 2.95 and 4 at 3.02 Å). Sn1 has 4 Mn at 3.02 Å and 3 Sn (1 at 3.02 and 2 at 3.17 Å). Sn2 has 4 Mn at 2.95 Å and 6 Sn (2 at 3.17 and 4 at 3.53 Å).", "Formation energy: 0.162 eV per atom, from antiferromagnetic δ-Mn (space group Im-3m, not its usual form) and grey Sn (space group Fd-3m).", "Magnetism: undecided, since B3LYP can't rank its best parallel and opposed orders. The results here are for the one that is antiferromagnetic, with no net moment. Spins are parallel out to 2.81 Å, and opposed in all of the Mn–Mn pairs at 3.14 Å. The moments within atomic spheres, whose radii are about 0.4 of each atom's shortest bond and so grow with it, are Mn ±4.06 μB. r²SCAN searched the magnetic orders from nine collinear starts, and its best with opposed spins was then relaxed in B3LYP, as were parallel spins. In B3LYP it lies 31 meV per Mn below them, give or take 60 on these k-meshes, which is too little to rank them. The order that can't be ranked against this one has a net moment. In r²SCAN itself, the best order with opposed spins lies 78 meV per Mn below parallel spins.", "r²SCAN had relaxed the crystal to 21.07 Å³ per atom.", "Band gap (B3LYP): none, so it is a metal."]}, "run_times": {"this_calculation": ["r²SCAN single point, 11 runs (spin-polarised): from 12 s (12 atoms, 128 k-points, light settings) to 40 s (24 atoms, 18 k-points) on 4 vCPUs, summing to 3.5 min.", "r²SCAN single point, 8 runs (spin-polarised): from 6 s (12 atoms, 128 k-points, light settings) to 47 s (24 atoms, 192 k-points) on 16 vCPUs, summing to 2.8 min.", "r²SCAN relaxation, 9 runs (spin-polarised): from 7 s (6 atoms, 7×7×7 k-mesh, 7 steps) to 58 s (24 atoms, 192 k-points, 4 steps) on 16 vCPUs, summing to 3.9 min.", "B3LYP single point, 2 runs (24 atoms, 16 k-points, spin-polarised): 4.3 to 7.3 min each on 32 vCPUs (AMD EPYC).", "B3LYP single point, 2 runs (6 atoms, 4×4×4 k-mesh, spin-polarised): 29 to 95 s each on 16 vCPUs.", "B3LYP relaxation (6 atoms, 4×4×4 k-mesh, spin-polarised, 7 steps): 5.3 min on 16 vCPUs (Intel Xeon).", "B3LYP relaxation, 2 runs (24 atoms, spin-polarised): 17 min (18 k-points, 6 steps) and 43 min (16 k-points, 14 steps) on 32 vCPUs (AMD EPYC).", "Together these used 42 vCPU-hours."]}}